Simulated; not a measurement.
{"formula": "NiPd2Pt7Sb2", "space_group": "Cmmm", "property": "altermagnetism and spin splitting", "method": {"name": "r²SCAN", "program": "dft", "known_error": "Its classing of a given order agreed with a second analysis for all 137 antiferromagnets in our tests, so it is as sure as the calculated order and structure."}, "notes": ["The values leave out spin–orbit coupling.", "The remaining notes are on the crystal's structure and ground state.", "r²SCAN can give a metal moments that are too large, or that the real one lacks, and can choose the wrong order."], "caution": "The crystal's structure or ground state is in some doubt; see the notes after the results.", "structure": {"cell": {"a": 5.523, "b": 5.635, "c": 12.5}, "sites": [["Ni", "2a", 0, 0, 0], ["Pd", "4l", 0, 0.5, 0.3138], ["Pt", "2b", 0.5, 0, 0], ["Pt", "4j", 0, 0.2544, 0.5], ["Pt", "8m", 0.25, 0.25, 0.1514], ["Sb", "4k", 0, 0, 0.3153]], "relaxed_in": "r²SCAN", "starting_structure": "a calculated one from the Alexandria database"}, "values": {"is_altermagnet": false, "largest_spin_moment_within_a_sphere_μB": 1.17}, "ground_state": {"method": "r²SCAN", "program": "dft", "energy_above_hull_meV_per_atom": 83, "magnetic_order": "antiferromagnetic", "kind_of_order_is_decided_in_this_method": false}, "notes_on_the_results": {"notes": ["In the calculated order, spins are parallel out to 12.40 Å, and opposed in all of the Ni–Ni pairs at 12.50 Å and in none at 12.55 Å. The real crystal's pattern can be another.", "It isn't an altermagnet, since a translation takes one spin's atoms to the other's, which makes the two spins' bands the same at every k-point. None of the orders that were searched is one.", "The remaining notes are on the crystal's structure and ground state.", "The magnetic order is undecided, since the lowest states are too close to rank with confidence."]}}